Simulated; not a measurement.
{"formula": "Cs2PuI5Cl", "space_group": "I4mm", "property": "refractive index and optical absorption", "method": {"name": "r²SCAN+rVV10 by independent particles, moved to HSE06's gap, without excitons, local fields, phonons or spin–orbit coupling", "program": "dft", "known_error": "In our test on PbTe, whose gap spin–orbit coupling nearly closes, this method falsely made it a solar cell of 28% efficiency."}, "notes": ["Spin–orbit coupling, which is left out, splits a partly filled f shell, and may change the gap and this spectrum markedly.", "The onsets share the error of HSE06's gap. We have no test on such magnets, and in our tests on four magnetic dioxides of actinides HSE06 missed the measured gap by 0.3 eV on average.", "Coordinates of k are in the reciprocal axes of the conventional cell.", "The remaining notes are on the crystal's structure and ground state.", "A partly filled 5f shell has several states in r²SCAN, and a calculation can end in one that is up to 0.1 eV per atom above the lowest, with another gap and another ranking of the magnetic orders.", "r²SCAN puts the filled 5f levels of plutonium too high and the empty ones too low, so the real gap may be much wider than r²SCAN's, as it was by 1.5 to 2 eV in our tests of three dioxides.", "With spin–orbit coupling a gap in r²SCAN+rVV10 is usually too narrow, so it needn't be nearer the real one than the gap without.", "r²SCAN+rVV10 can choose the wrong magnetic order, or give one to a crystal that really has none."], "caution": "Some of these results are doubtful; see the notes after them.", "values": {"refractive_index_at_long_wavelengths": 2.14, "electronic_permittivity": 4.6, "refractive_index_at_589_nm": 1.73, "refractive_index_at_589_nm_by_polarisation": {"across c": 1.8, "along c": 1.58}, "birefringence_at_long_wavelengths": 0.048, "birefringence_at_589_nm": 0.277, "abbe_number": null, "onset_of_direct_absorption_at_1_per_μm_eV": 1.51, "onset_above_band_gap_eV": 0.2, "onset_of_direct_absorption_at_10_per_μm_eV": 1.69, "direct_absorption_at_589_nm_per_μm": 9.5, "efficiency_of_an_ideal_solar_cell_0.5_μm_thick_by_direct_absorption_percent": 27.8}, "structure": {"cell": {"a": 8.327, "c": 11.307}, "sites": [["Cs", "4b", 0, 0.5, 0], ["Pu", "2a", 0, 0, 0.242], ["I", "2a", 0, 0, 0.5057], ["I", "8c", 0.2543, 0.2543, 0.2514], ["Cl", "2a", 0, 0, 0.0149]], "relaxed_in": "r²SCAN+rVV10", "starting_structure": "a calculated one from the Alexandria database"}, "ground_state": {"method": "r²SCAN+rVV10", "program": "dft", "energy_above_hull_meV_per_atom": 20, "magnetic_order": "ferromagnetic", "kind_of_order_is_decided_in_this_method": false}, "notes_on_the_results": {"notes": ["Spin–orbit coupling takes much of r²SCAN+rVV10's gap, so this spectrum, which lacks it, may be far from the real one.", "Every transition is moved up by 0.73 eV, which makes the least direct gap 1.35 eV, as in HSE06. The band gap in HSE06 is 1.31 eV, and without phonons nothing is absorbed between the two.", "The transition across r²SCAN+rVV10's least direct gap, at the zone-boundary point k = (0.5, 0.5, 0), is forbidden or nearly so: its Kane energy 2|p|²/m is under 0.01 eV. No transition at that point up to 3.0 eV higher has a mean Kane energy of 1 eV.", "The polarisations' onsets lie close together: their spread, from where one reaches 1 per μm to where all do, is 0.08 eV.", "Up to 8 eV, the mean ε₂, smoothed by 0.1 eV, has 5 peaks, of which the lowest in energy and the most prominent are 4.0 at 1.8 eV, 1.5 at 3.3 eV, 2.3 at 4.8 eV and 2.3 at 5.7 eV.", "Light of 589 nm lies above the direct gap, so the index there is the real part of a complex one, which we haven't tested and which can change fast with the wavelength. The mean index doesn't rise from 656 nm to 486, where it is 2.04 and 1.99, so it has no Abbe number.", "Sunlight (AM1.5G) offers 35.5 mA/cm² above the band gap of 1.31 eV, of which a film 500 nm thick on a mirror, with no reflection at its front, absorbs 29.8. With only the radiative loss of a perfect absorber with that gap, a film's efficiency would be 27.8%. That is as uncertain as the absorption near the edge.", "The shift exceeds the gap that it corrects, so the strength of the absorption near the edge is uncertain. Where that absorption is strong, the index is uncertain too, even at long wavelengths. In a magnet one shift for all transitions is crude, and those within an ion's own shell, which colour many such crystals, are missing. Its magnetic order, with its orbitals, has less symmetry than the given structure, and so adds to any difference between polarisations. Domains, or warmth, would average that part out. With Pu, spin–orbit coupling could lower the edge by anything from almost nothing to about 1.2 eV, and no value from this spectrum is corrected for that. If p, d or f levels of Pu and I form a band edge, spin–orbit coupling mixes them, which can brighten a weak or forbidden transition, though not one that parity forbids. r²SCAN+rVV10 misplaces the f levels of Pu, so the transitions from or to them are unreliable.", "The order of its spins splits polarisations that the given structure makes alike, so the spread of the onsets is unsure, and the birefringence may owe something to that order.", "The remaining notes are on the crystal's structure and ground state.", "The ground state's moments on plutonium are the spins alone, without the orbital moments that spin–orbit coupling brings. The real moments on plutonium, and their order, may be quite different, or they may vanish.", "The magnetic order is undecided, since an order that lay near or below parallel spins in rougher runs has no final run on this structure.", "A distortion to a lower symmetry shifts atoms by up to 0.03 Å, which is averaged out in the structure that is given."]}, "run_times": {"this_property": ["HSE06 single point with band energies, 2 runs (9 atoms, 16 k-points, bands at 4 k-points, spin-polarised): 9.6 to 11 min each on 16 vCPUs (AMD EPYC).", "PBEsol+U single point, 3 runs (9 atoms, 2×2×2 k-mesh, spin-polarised): 21 s to 1.8 min each on 4 vCPUs (AMD EPYC), summing to 2.6 min.", "PBEsol+U search for the lowest filling of the orbitals (9 atoms, 2×2×2 k-mesh, spin-polarised, light settings): 4.3 min on 4 vCPUs (AMD EPYC).", "r²SCAN+rVV10 single point with independent-particle optics, 2 runs (9 atoms, 5×5×5 k-mesh, spin-polarised): 4.7 min (1 k-point for the optics, 29 empty bands) and 11 min (77 empty bands, k·p interpolation between the k-points) on 16 vCPUs (AMD EPYC).", "Together these used 10 vCPU-hours."]}}